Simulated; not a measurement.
{"material": "amorphous Si₆₃Mg₃₇ oxide", "nominal_atomic_percent": {"Mg": 14.07, "O": 61.98, "Si": 23.95}, "how_its_cells_were_made": "The learned potential PET-MAD-S 1.6 cooled 6 melts of about 100 atoms (starting temperature 3800 to 4200 K) at 84 to 92 K/ps, with its pressure corrected to DFT's, to 45% of their starting temperature, and then to 300 K in a few ps. VASP, in r²SCAN+rVV10 without spin, then relaxed each glass's atoms and volume at 0 K. Springs kept the hot anions from pairing. So fast a quench leaves more disorder than a real glass has, and the composition may really crystallise or unmix.", "cell": "Number 1 of 6. One cell's values scatter about the glass's.", "atoms_in_the_cell": {"Mg": 14, "O": 62, "Si": 24}, "structure": {"method": "A learned potential's quench, last relaxed in r²SCAN+rVV10 by our DFT code.", "cubic_cell_side_angstrom": 10.876, "positions_angstrom": {"Mg": [[4.18, 2.22, 4.57], [5.23, 4.72, 4.62], [2.12, 6.28, 4.18], [7.93, 2.58, 7.94], [5.96, 0.66, 0.73], [6.05, 0.78, 6.73], [0.73, 1.28, 1.01], [8.98, 0.02, 6.74], [8.3, 5.51, 6.57], [6.18, 9.46, 8.67], [10.28, 7.68, 6.25], [2.45, 2.9, 6.81], [2.06, 3.88, 9.58], [6.07, 3.22, 2.23]], "O": [[3.3, 8.71, 4.23], [8.72, 0.89, 8.46], [5.56, 5.17, 7.73], [4.3, 0.68, 5.69], [8.57, 7.86, 2.28], [0.48, 7.94, 9.33], [5.88, 5.4, 10.32], [6.29, 5.13, 2.06], [4.07, 3.68, 3.11], [6.0, 7.61, 8.72], [4.76, 10.41, 7.84], [10.36, 5.06, 9.31], [7.28, 2.12, 1.21], [10.82, 7.38, 1.0], [0.31, 3.83, 3.75], [2.33, 8.43, 0.28], [6.13, 2.54, 4.06], [1.14, 7.65, 5.23], [1.93, 10.74, 1.43], [9.36, 9.58, 9.86], [10.17, 9.28, 7.35], [9.63, 5.59, 2.74], [8.72, 5.97, 0.33], [8.39, 3.52, 10.14], [7.08, 4.45, 5.47], [2.14, 2.29, 4.88], [5.98, 2.5, 7.89], [9.79, 3.26, 1.49], [4.08, 6.29, 4.59], [5.44, 8.07, 3.07], [5.65, 8.17, 5.62], [2.43, 9.71, 6.43], [1.84, 6.0, 10.61], [9.37, 1.12, 0.09], [2.56, 1.04, 7.74], [6.28, 7.62, 0.73], [9.98, 0.38, 5.25], [1.04, 9.97, 4.07], [0.16, 1.33, 3.08], [3.19, 10.73, 10.02], [9.23, 3.78, 7.31], [7.23, 9.86, 6.87], [3.11, 4.09, 0.59], [1.1, 3.88, 7.74], [1.99, 2.49, 2.17], [4.55, 9.76, 1.07], [4.61, 1.97, 1.3], [10.36, 5.88, 6.75], [4.3, 3.58, 6.06], [6.99, 10.72, 10.11], [8.64, 3.23, 3.82], [1.89, 5.77, 2.39], [6.94, 9.89, 1.94], [0.75, 10.59, 9.15], [7.87, 5.71, 8.71], [7.71, 9.32, 4.37], [4.13, 6.41, 1.14], [1.52, 1.99, 10.12], [9.55, 10.22, 2.77], [3.58, 3.53, 8.48], [7.68, 1.78, 6.02], [8.23, 7.44, 6.07]], "Si": [[8.66, 2.53, 0.56], [10.56, 4.61, 7.7], [2.93, 9.92, 0.55], [10.65, 9.33, 8.86], [5.71, 6.07, 0.92], [1.2, 2.48, 3.62], [3.53, 10.81, 6.91], [1.1, 7.47, 10.74], [5.72, 8.78, 1.68], [8.84, 5.09, 9.87], [3.48, 3.0, 1.77], [8.57, 0.12, 9.86], [8.22, 9.32, 2.86], [1.93, 9.05, 5.03], [4.9, 3.67, 7.61], [9.76, 4.0, 2.98], [6.23, 6.09, 8.89], [10.58, 10.86, 3.88], [4.62, 7.8, 4.43], [9.46, 6.71, 1.58], [2.01, 0.71, 9.28], [2.74, 5.63, 1.09], [7.21, 8.64, 5.78], [7.44, 2.95, 4.92]]}}, "density": {"method": "The volume that VASP's r²SCAN+rVV10 gave after the learned potential's quench.", "known_error": "It was 4% from the measured density (root mean square) in 45 oxide glasses and dense films.", "g_per_cm3": 2.59}, "thermal_conductivity": {"method": "Calculated by the harmonic theory of Allen and Feldman, in r²SCAN+rVV10 without spin, by our plane-wave PAW DFT code. That relaxed the cell's atoms again at its volume, to 0.003 eV/Å, and found its force constants by perturbation theory, at 500 eV and Γ. They were interpolated to 4×4×4 wavevectors, with the long-ranged forces of the Born charges. A mode's diffusivity sums its couplings to the others by the heat flux, and we gave that sum's delta function a Gaussian's standard deviation of 1.4 meV, which is four spacings of the lower half of the modes. The modes have Bose–Einstein statistics, and the structure is frozen at every temperature. Anharmonicity, the long free paths of sound waves, any electrons' heat and a film's interfaces are left out.", "known_error": "It usually reads low, and it failed its check on films. For about 55 bulk oxide glasses at room temperature, it gave a median 0.8 of the measured value, and 0.65 to 1.1 for eight in ten. About a quarter of those were measured as diffusivities, which we multiplied by our own heat capacities. For 19 oxide and nitride films the median was 0.8 too, but that range was 0.5 to 1.6, and it predicted the changes between one laboratory's films no better than assuming none. In–Zn and In–Ga–Zn oxides read 0.45 to 0.75, and no oxide of Hf or Zr could be checked. Other temperatures are nearly unchecked, and the cold values can be much lower still, as Si₃N₄'s was at 100 K.", "at_300_k_w_per_m_k": 1.01, "along_x_y_and_z_at_300_k_w_per_m_k": [1.17, 0.984, 0.865], "by_temperature_w_per_m_k": {"100 K": 0.481, "150 K": 0.689, "200 K": 0.833, "250 K": 0.933, "300 K": 1.01, "400 K": 1.1, "500 K": 1.16, "600 K": 1.2}}, "dielectric_response": {"method": "Perturbation theory in r²SCAN+rVV10 by our DFT code, on a shifted 2×2×2 mesh, with the ions' part from the harmonic modes at Γ. One soft mode can dominate that part in a cell.", "known_error": "These weren't themselves checked against measurements. In 356 oxide cells both constants were a median 2% above those of a method in VASP, whose static constant erred by about 25% against measured oxides. That one was 1.6 to 1.8 times too high for five of nine films with much La or Zr, and only 0.4 to 0.6 of the four highest measured constants, those of Nb₂O₅, SrTa₂O₆, LaLuO₃ and a bismuth borate.", "electronic_dielectric_constant": 2.41, "static_dielectric_constant": 5.96, "mean_born_charges_e": {"Mg": 2.02, "O": -1.67, "Si": 3.14}}, "run_times": ["r²SCAN+rVV10 relaxation, perturbation theory with a field and Allen–Feldman sums in our DFT code (100 atoms): 387 s on 16 vCPUs (AMD EPYC)."]}